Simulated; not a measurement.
{"formula": "SrNi6Si4", "space_group": "P-6m2", "property": "relaxed structure and formation energy", "method": {"name": "r²SCAN", "program": "dft", "known_error": "On alloys and other crystals with few anions or none in our tests, it missed measured formation enthalpies by 0.05 eV per atom and volumes by 1.5% on average. Its competing phases and elements may have used any of our builds. Put on one zero, their energies agreed within 0.13 meV per atom in nine of ten, but about one magnetic run in fifty ended in another state."}, "notes": ["A learned potential took the relaxation's first steps, and DFT finished it. No distortion of lower symmetry was looked for, except any that an order of spins or orbitals brings, so the crystal may be unstable against one.", "The hull is built from a list of measured and predicted phases of these elements, in the same method. Most of those were relaxed by a learned potential and then loosely by DFT, which in a few left the potential's cell as it was.", "In our tests the cohesive energies of 22 transition metals missed by 0.4 eV per atom on average, and a compound carries its elements' errors in proportion.", "The states at the Fermi level are averaged over about 0.1 eV.", "A label such as Ni1 counts that element's sites, in the structure's order.", "The formation energy is relative to fcc Sr (ferromagnetic in r²SCAN, unlike the real metal; the moments lower that metal by about 8 meV per Sr atom), ferromagnetic fcc Ni and diamond Si.", "Our list of phases has no other structure of this formula, so none was compared."], "values": {"formation_energy_eV_per_atom": -0.505, "energy_above_hull_meV_per_atom": 61, "cohesive_energy_eV_per_atom": 4.9, "band_gap_eV": 0.0, "states_at_fermi_level_per_eV_per_atom": 0.45, "unenhanced_sommerfeld_coefficient_mJ_per_K2_per_mol_of_atoms": 1.06, "density_g_per_cm3": 6.46, "volume_Å3_per_atom": 12.9, "magnetic_order": "none", "dimensions_of_bonding": 3, "is_polar": false, "nearest_neighbours_Å": {"Ni–Si": 2.31, "Sr–Si": 2.97}, "neighbours": {"Sr": "6 Si at 2.97 Å and 12 Ni (6 at 3.03 and 6 at 3.33 Å)", "Ni1": "5 Si (1 at 2.31 and 4 at 2.41 Å), 6 Ni (2 at 2.62 and 4 at 2.75 Å) and 2 Sr at 3.33 Å", "Ni2": "4 Si (2 at 2.35 and 2 at 2.36 Å), 6 Ni (2 at 2.50 and 4 at 2.75 Å) and 2 Sr at 3.03 Å", "Si1": "9 Ni (3 at 2.31 and 6 at 2.36 Å)", "Si2": "6 Ni (2 at 2.35 and 4 at 2.41 Å), 2 Si at 2.62 Å and 2 Sr at 2.97 Å"}, "shortest_distances_of_other_pairs_Å": {"Sr–Sr": 3.74}, "lowest_mixture_of_other_formulas": [{"formula": "SrNi5Si3", "space_group": "Cmcm", "share_of_atoms": 0.818, "formation_energy_eV_per_atom": -0.587, "structure_is_from": "Alexandria"}, {"formula": "NiSi", "space_group": "Pnma", "share_of_atoms": 0.182, "formation_energy_eV_per_atom": -0.475, "structure_is_from": "the Materials Project"}], "energy_above_that_mixture_meV_per_atom": 61}, "structure": {"cell": {"a": 6.618, "c": 3.742}, "sites": [["Sr", "1a", 0, 0, 0], ["Ni", "3j", 0.5347, 0.4653, 0], ["Ni", "3k", 0.2076, 0.7924, 0.5], ["Si", "1c", "1/3", "2/3", 0], ["Si", "3k", 0.7984, 0.2016, 0.5]], "relaxed_in": "r²SCAN", "before_relaxation": {"source": "a calculated one from the Alexandria database", "space_group": "P-6m2", "cell": {"a": 6.7, "c": 3.746}, "sites": [["Sr", "1a", 0, 0, 0], ["Ni", "3j", 0.5349, 0.4651, 0], ["Ni", "3k", 0.2069, 0.7931, 0.5], ["Si", "1c", "1/3", "2/3", 0], ["Si", "3k", 0.7994, 0.2006, 0.5]]}}, "notes_on_the_results": {"notes": ["The relaxed crystal is itself among the listed phases, one from Alexandria.", "No lower state came from starting with parallel spins."]}, "run_times": {"relaxation_and_ground_state": ["The learned potential PET-OMat, first guess at the structure, which DFT may not use (11 atoms): 15 s on 4 vCPUs (Intel Xeon).", "r²SCAN single point, 5 runs (11 atoms): from 13 s (270 k-points, light settings) to 58 s (96 k-points, spin-polarised) on 4 vCPUs, summing to 2.6 min.", "r²SCAN relaxation (11 atoms, 360 k-points, 6 steps): 58 s on 4 vCPUs (Intel Xeon Platinum 8375C).", "r²SCAN single point with band energies (11 atoms, 396 k-points, bands at 148 k-points): 42 s on 4 vCPUs (Intel Xeon 6975P-C).", "Together these used 18 vCPU-minutes."]}}